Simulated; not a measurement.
{"formula": "BiTiNbO6", "space_group": "P1", "property": "elastic stiffness", "method": {"name": "r²SCAN, from the stresses under strains of about 1% with the atoms relaxed, at 0 K", "program": "dft", "known_error": "In our tests of r²SCAN on semiconductors and insulators without moments, the bulk modulus was typically 6% from the measured one (167 crystals), and the shear modulus 4%, mostly too high (57)."}, "notes": ["The constants are the independent ones, in Voigt's notation, with x along a and y in the plane of a and b.", "The first three moduli are a polycrystal's, as Hill's means of Reuss's and Voigt's bounds, and they give the sound speeds and the Debye temperature. The hydrostatic bulk modulus is a single crystal's, in the limit of zero pressure. The minimum conductivity is Cahill's estimate of what vibrations alone would carry in the same solid fully disordered, at high temperature, and isn't the crystal's.", "An elastically stable crystal can still have unstable vibrations.", "The values leave out spin–orbit coupling.", "The remaining notes are on the crystal's structure and ground state.", "With spin–orbit coupling a gap in r²SCAN is usually too narrow, so it needn't be nearer the real one than the gap without."], "values": {"bulk_modulus_GPa": 118, "shear_modulus_GPa": 59.9, "young_modulus_GPa": 154, "poisson_ratio": 0.28, "elastically_stable": true, "elastic_constants_GPa": {"C11": 186, "C12": 78.3, "C13": 102, "C22": 170, "C23": 71.9, "C33": 224, "C44": 77.7, "C55": 60.7, "C66": 72.6, "C14": 4.0, "C15": -11.5, "C16": 20.4, "C24": 10.8, "C25": 15.0, "C26": 4.0, "C34": 25.1, "C35": -24.1, "C36": -9.8, "C45": -4.3, "C46": 6.2, "C56": -6.7}, "density_g_per_cm3": 6.12, "hydrostatic_bulk_modulus_GPa": 116, "bulk_modulus_bounds_GPa": [116, 121], "shear_modulus_bounds_GPa": [55.8, 64.0], "universal_anisotropy_index": 0.78, "bulk_over_shear_modulus": 1.97, "young_moduli_along_x_y_z_GPa": [116, 123, 141], "linear_compressibilities_along_x_y_z_per_TPa": [2.7, 3.79, 2.17], "longitudinal_sound_speed_km_per_s": 5.69, "transverse_sound_speed_km_per_s": 3.13, "mean_sound_speed_km_per_s": 3.49, "debye_temperature_K": 437, "minimum_lattice_thermal_conductivity_W_per_m_K": 1.2}, "structure": {"cell": {"a": 5.286, "b": 6.944, "c": 7.569, "alpha": 67.96, "beta": 69.97, "gamma": 81.75}, "sites": [["Bi", "1a", 0, 0, 0], ["Bi", "1a", 0.4645, 0.9902, 0.5027], ["Ti", "1a", 0.0103, 0.3565, 0.2367], ["Ti", "1a", 0.5243, 0.3655, 0.7208], ["Nb", "1a", 0.4336, 0.5996, 0.2819], ["Nb", "1a", 0.9295, 0.5887, 0.7968], ["O", "1a", 0.0111, 0.849, 0.7804], ["O", "1a", 0.1565, 0.6586, 0.1667], ["O", "1a", 0.1975, 0.3765, 0.9472], ["O", "1a", 0.2458, 0.5778, 0.5661], ["O", "1a", 0.2853, 0.2934, 0.3489], ["O", "1a", 0.4188, 0.1124, 0.739], ["O", "1a", 0.5664, 0.8641, 0.188], ["O", "1a", 0.6477, 0.6586, 0.6898], ["O", "1a", 0.7082, 0.4281, 0.4384], ["O", "1a", 0.7355, 0.5167, 0.0835], ["O", "1a", 0.7966, 0.2865, 0.8293], ["O", "1a", 0.8782, 0.0978, 0.3176]], "relaxed_in": "r²SCAN", "starting_structure": "a calculated one from the Materials Project"}, "ground_state": {"method": "r²SCAN", "program": "dft", "energy_above_hull_meV_per_atom": 10, "magnetic_order": "none"}, "notes_on_the_results": {"notes": ["The remaining notes are on the crystal's structure and ground state.", "Without spin–orbit coupling, a wide gap in r²SCAN of an oxide of Bi is typically within about 10% of the measured edge of absorption."]}, "run_times": {"this_property": ["r²SCAN relaxation in a fixed cell for the elastic constants, 13 runs (18 atoms, 96 k-points): from 29 s (4 steps) to 70 s (7 steps) on 16 vCPUs (AMD EPYC), summing to 11 min."]}}